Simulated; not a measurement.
{"formula": "Bi3TaO7", "space_group": "C222_1", "property": "Pockels effect", "method": {"name": "r²SCAN perturbation theory for χ⁽²⁾, the Raman tensors, the Born charges and the vibrations at Γ, in a clamped cell at 0 K and at low optical frequency", "program": "The DFT code, with our own scripts for combining those by Veithen, Gonze and Ghosez's formula", "known_error": "In our tests of χ⁽²⁾, from which the electrons' part follows, on 17 crystals with gaps over 1.5 eV in r²SCAN, a main entry was typically 15% from the one measured with infrared light and at worst 3 times it, in NaNO₂, and small entries were far rougher."}, "notes": ["The electrons' response keeps r²SCAN's own gap, which is about 2.8 eV on its k-mesh, though a mesh can miss the band edges. The electrons' part of r doesn't rest on the vibrations, and is given for its own best directions.", "The tests that give the known error had no compound of Bi.", "The values leave out spin–orbit coupling.", "The remaining notes are on the crystal's structure and ground state.", "With spin–orbit coupling a gap in r²SCAN is usually too narrow, so it needn't be nearer the real one than the gap without."], "caution": "Some of these results are doubtful; see the notes after them.", "structure": {"cell": {"a": 7.876, "b": 10.931, "c": 7.608}, "sites": [["Bi", "4a", 0.0475, 0, 0], ["Bi", "8c", 0.2388, 0.2553, 0.7573], ["Ta", "4a", 0.5052, 0, 0], ["O", "4b", 0, 0.1354, 0.25], ["O", "4b", 0, 0.5527, 0.25], ["O", "4b", 0, 0.863, 0.25], ["O", "8c", 0.161, 0.3701, 0.0518], ["O", "8c", 0.2027, 0.3855, 0.4612]], "relaxed_in": "r²SCAN", "starting_structure": "a calculated one from the Alexandria database"}, "values": {"largest_r_pm_per_V": null, "largest_n3r_pm_per_V": null, "largest_n3r_over_the_permittivity_along_the_field_pm_per_V": null, "largest_electrons_part_pm_per_V": 0.13, "refractive_indices_for_light_polarised": {"along a": 2.432, "along b": 2.482, "along c": 2.441}}, "ground_state": {"method": "r²SCAN", "program": "dft", "energy_above_hull_meV_per_atom": 20, "magnetic_order": "none"}, "notes_on_the_results": {"notes": ["No r is given. A vibration at Γ is imaginary, at 150i cm⁻¹, so in r²SCAN the crystal would distort, unless zero-point motion or heat holds it. The ions' response is given only at a minimum. That vibration's kinetic energy is 82% O and 18% Bi. Moving the atoms along the vibration at 150i cm⁻¹ would lower the space group to P2_1.", "The remaining notes are on the crystal's structure and ground state.", "The crystal lies 20 meV per atom above another structure of this formula, one built by analogy with a form of Gd₃TaO₇, in space group P-1.", "Without spin–orbit coupling, a wide gap in r²SCAN of an oxide of Bi is typically within about 10% of the measured edge of absorption."]}, "run_times": {"this_property": ["r²SCAN DFPT Raman tensors and χ⁽²⁾ with their ground state (22 atoms, 48 k-points, 100-point k-mesh for the density and further k-points of its own for the field's response): 2.1 min on 16 vCPUs (AMD EPYC).", "r²SCAN DFPT Γ-point phonons, permittivity and Born charges with their ground state (22 atoms, 48 k-points, further k-points of its own for the field's response): 7.7 min on 4 vCPUs (Intel Xeon 6975P-C).", "Together these used 65 vCPU-minutes."]}}